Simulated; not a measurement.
{"formula": "Rb2Ga2Sb2Se", "space_group": "C2/m", "property": "orbital make-up of the electronic states", "method": {"name": "r²SCAN+rVV10, with Löwdin's projections of the states", "program": "our DFT code", "known_error": "In our tests on 61 crystals, our DFT code and VASP agreed within 0.05 eV on a centre and 1 point on a share nine times in ten, but another choice of orbitals often changes a share by 10 to 60% of itself, and typically moves a centre by 0.1 eV, or by 0.3 for an early metal's d and 0.7 for a metal's p."}, "notes": ["Our DFT code projects the states on free atoms' orbitals, made orthogonal by Löwdin's method, and our own script averages over energy, so counts and shares are approximate.", "A shell's centre is the mean energy of the middle 80% of its filled states, over all its element's atoms, and its marks are the means around their 10% and 90% points. Its count includes its share of the bonds, so a formally empty shell has one too.", "Energies are from the valence-band top, and states are counted down to −17 eV. A shell may have gaps between its marks, so its centre is a mean and needn't be a level. Weight in a distant band can pull a mark far out, and the centre too.", "The shares of the highest filled and the lowest empty state are means over any states that are degenerate with them. Those within 0.3 eV can differ, since a flatter band nearby can outweigh that state.", "The rest of the states lies in shells that aren't named, such as most elements' outer s, or in no orbital, as between the atoms. Most metals' empty p shells aren't projected on, so their neighbours' counts and shares take in part of that weight.", "These states are calculated without spin–orbit coupling, which would split Rb 4p, Sb 5p and Se 4p."], "caution": "The crystal's structure or ground state is in some doubt; see the notes after the results.", "structure": {"cell": {"a": 14.365, "b": 4.346, "c": 8.73, "beta": 122.19}, "sites": [["Rb", "4i", 0.4394, 0, 0.6717], ["Ga", "4i", 0.1888, 0, 0.0629], ["Sb", "4i", 0.1941, 0, 0.7532], ["Se", "2a", 0, 0, 0]], "relaxed_in": "r²SCAN+rVV10", "starting_structure": "a calculated one from the Alexandria database"}, "values": {"filled_shells": {"Rb 4p": {"electrons_per_atom": 6.0, "centre_eV": -11.65, "lower_mark_eV": -11.8, "upper_mark_eV": -11.4}, "Ga 4s": {"electrons_per_atom": 1.1, "centre_eV": -6.56, "lower_mark_eV": -11.0, "upper_mark_eV": -3.4}, "Ga 4p": {"electrons_per_atom": 1.9, "centre_eV": null, "lower_mark_eV": null, "upper_mark_eV": -1.3}, "Sb 5s": {"electrons_per_atom": 1.6, "centre_eV": -8.66, "lower_mark_eV": -10.4, "upper_mark_eV": -4.3}, "Sb 5p": {"electrons_per_atom": 3.7, "centre_eV": -1.96, "lower_mark_eV": -5.2, "upper_mark_eV": -0.6}, "Se 4p": {"electrons_per_atom": 4.9, "centre_eV": -2.26, "lower_mark_eV": -5.5, "upper_mark_eV": -0.9}}, "shares_within_0.3_eV_of_the_valence_band_top_percent": {"Sb 5p": 73, "Se 4p": 15, "Ga 4p": 9, "the rest": 2}, "shares_within_0.3_eV_of_the_conduction_band_bottom_percent": {"Sb 5p": 43, "Ga 4s": 33, "Ga 4p": 8, "Sb 5s": 3, "the rest": 13}, "shares_of_the_highest_filled_state_percent": {"Sb 5p": 74, "Se 4p": 17, "Ga 4p": 8, "the rest": 2}, "shares_of_the_lowest_empty_state_percent": {"Sb 5p": 40, "Ga 4s": 35, "Ga 4p": 5, "Sb 5s": 4, "the rest": 16}}, "ground_state": {"method": "r²SCAN+rVV10", "program": "our DFT code", "energy_above_hull_meV_per_atom": 58, "magnetic_order": "none"}, "notes_on_the_results": {"notes": ["Part of Ga 4p lies far down, among the s bands, which pull its lower mark down to −10.8 eV, and can pull its centre too, which comes out at −4.34 eV, so neither is given as a value.", "The highest energy at which Rb 4p holds most of the states is −11.31 eV, and the next band begins 0.60 eV above that.", "The remaining notes are on the crystal's structure and ground state.", "In r²SCAN+rVV10, a gap as narrow as this crystal's is often half the real one, or less."]}, "run_times": {"this_property": ["Our DFT code, r²SCAN+rVV10 single point with density of states (7 atoms, 8×8×8 k-mesh, 14×14×14 k-mesh for the density of states): 1.8 min on 16 vCPUs (Intel Xeon)."]}}